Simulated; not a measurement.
{"formula": "CdTeO3", "space_group": "Pnma", "property": "relaxed structure and ground state", "method": {"name": "r²SCAN", "program": "dft", "spin_orbit_shift_from": {"band gap": "r²SCAN+SOC", "formation energy": "r²SCAN+SOC"}, "in_general": "The crystal is relaxed with density functional theory in a plane-wave PAW code, using r²SCAN, a meta-GGA functional, with spin. DFT starts from a learned potential's guess (PET-MAD or PET-OMat) where that lies near the starting structure, and from the starting structure too where the guess goes far. A few collinear magnetic orders are tried wherever a moment survives, and the relaxation keeps the starting symmetry unless such an order lowers it. All this is at 0 K, for perfectly ordered crystals, without zero-point energy, spin–orbit coupling, a Hubbard U or long-range dispersion forces."}, "structure": {"cell": {"a": 7.493, "b": 14.566, "c": 11.082}, "sites": [["Cd", "8d", 0.0346, 0.0008, 0.2331], ["Cd", "8d", 0.216, 0.1327, 0.9781], ["Te", "4c", 0.1935, 0.25, 0.2311], ["Te", "4c", 0.4218, 0.25, 0.7304], ["Te", "8d", 0.1947, 0.085, 0.5008], ["O", "4c", 0.1543, 0.25, 0.8522], ["O", "4c", 0.3479, 0.25, 0.0971], ["O", "8d", 0.0195, 0.6501, 0.3327], ["O", "8d", 0.0569, 0.1519, 0.1712], ["O", "8d", 0.083, 0.5965, 0.0772], ["O", "8d", 0.1358, 0.5207, 0.5915], ["O", "8d", 0.2338, 0.5085, 0.8685]], "relaxed_in": "r²SCAN", "starting_structure": "a measured one from the Crystallography Open Database", "before_relaxation": {"space_group": "Pnma", "cell": {"a": 7.458, "b": 14.522, "c": 11.046}, "sites": [["Cd", "8d", 0.0352, 0.0007, 0.2329], ["Cd", "8d", 0.2169, 0.133, 0.98], ["Te", "4c", 0.1909, 0.25, 0.2336], ["Te", "4c", 0.4254, 0.25, 0.7301], ["Te", "8d", 0.194, 0.085, 0.5002], ["O", "4c", 0.16, 0.25, 0.8448], ["O", "4c", 0.3478, 0.25, 0.0982], ["O", "8d", 0.0145, 0.6492, 0.3335], ["O", "8d", 0.0596, 0.1525, 0.1743], ["O", "8d", 0.0875, 0.5951, 0.074], ["O", "8d", 0.1376, 0.5192, 0.5932], ["O", "8d", 0.2314, 0.508, 0.8686]]}}, "values": {"volume_Å3_per_atom": 15.12, "density_g_per_cm3": 6.33, "formation_energy_eV_per_atom": -1.24, "cohesive_energy_eV_per_atom": 3.61, "band_gap_eV": 3.07, "least_direct_gap_eV": 3.16, "formation_energy_with_spin_orbit_eV_per_atom": -1.227, "band_gap_with_spin_orbit_eV": 3.04, "magnetic_order": "none"}, "measured": ["Measured at 293 K: a = 7.458 Å, b = 14.522 Å and c = 11.046 Å (Poupon et al., Dalton Transactions, 2017; COD 7041643). The relaxed volume is 1.1% larger. In the measured cell, the relaxed fractional coordinates put every atom within 0.10 Å of its measured place."], "notes_on_the_results": {"notes": ["Relaxed CdTeO₃: space group Pnma, 80 atoms in the primitive cell, 15.12 Å³ per atom, 6.33 g/cm³", "Neighbours: Cd1 has 7 O (6 at 2.26 to 2.46 and 1 at 2.94 Å). Cd2 has 7 O at 2.25 to 2.57 Å. Te1 and Te3 have 3 O at 1.88 to 1.92 Å [TeO₃ trigonal pyramid]. Te2 has 4 O (2 at 1.90, 1 at 1.97 and 1 at 2.42 Å) [TeO₃ trigonal pyramid]. O1 has 2 Te at 1.97 and 2.42 Å and 2 Cd at 2.25 Å. O2, O3, O4 and O5 have 1 Te at 1.88 to 1.90 Å and 2 Cd at 2.26 to 2.57 Å. O6 has 1 Te at 1.89 Å and 3 Cd (2 at 2.34 and 1 at 2.94 Å). O7 has 1 Te at 1.92 Å and 3 Cd (1 at 2.30, 1 at 2.31 and 1 at 2.39 Å). The shortest Cd–Cd distance is 3.42 Å.", "Formation energy: −1.240 eV per atom, from hcp Cd (space group P6_3/mmc), trigonal Te (space group P3_121) and O₂ molecules.", "Magnetism: no moments survive from a start with parallel spins.", "Band gap (r²SCAN): 3.07 eV, indirect, from Γ to a point near k = (0.29, 0, 0). At their nearest, the two edges' k-points lie 0.24 Å⁻¹ apart. The least direct gap is 3.16 eV, at a point near k = (0.19, 0, 0). Here k is in the reciprocal axes of the conventional cell.", "Band gap in r²SCAN, with spin–orbit coupling: 3.04 eV, against 3.07 eV without it. With it the least direct gap is 3.13 eV.", "In r²SCAN the coupling raises the formation energy by 0.013 eV per atom, to −1.227."]}, "run_times": {"this_calculation": ["The learned potential PET-MAD, first guess at the structure, which DFT may not use (80 atoms): 26 s on 4 vCPUs (AMD EPYC).", "r²SCAN single point, 3 runs (80 atoms): from 27 s (36 k-points) to 37 s (8 k-points) on 16 vCPUs, summing to 93 s.", "r²SCAN relaxation (80 atoms, 12 k-points, 8 steps): 41 s on 16 vCPUs (AMD EPYC).", "r²SCAN single point with band energies, 4 runs (80 atoms, 12 k-points): from 22 s (bands at 8 k-points) to 70 s (bands at 53 k-points) on 16 vCPUs (AMD EPYC), summing to 2.5 min.", "r²SCAN+SOC single point with band energies (80 atoms, 8 k-points, bands at 13 k-points): 3.4 min on 16 vCPUs (Intel Xeon).", "Together these used 2.2 vCPU-hours."]}}